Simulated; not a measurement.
{"material": "amorphous Zr₃₇La₃₄Al₂₉ oxide", "family": "amorphous high-κ oxides", "design": {"base": "Al", "second": "Zr", "second_percent": 37, "third": "La", "third_percent": 34, "fourth": null, "fourth_percent": 0, "nitrogen": 0}, "nominal_atomic_percent": {"Al": 10.8, "La": 12.66, "O": 62.76, "Zr": 13.78}, "method": "One cell of this glass, which learned potentials quenched from the melt and DFT then relaxed. One cell's values scatter about the glass's. Springs kept the hot anions from pairing. So fast a quench leaves more disorder than a real glass has, and the composition may really crystallise or unmix. VASP then calculated the cells in r²SCAN+rVV10 at one k-point, without spin. A cell counts as relaxed if no force is over 0.15 eV/Å. A learned potential proposes how the ions follow a strain or a field, and directions in which it slides are pinned. That can leave one cell's modulus a fifth too high. The moduli are Voigt's averages, an upper bound. Neighbours are counted within 1.32 times the cation's usual distance to its three nearest anions, and their means are over the cations. The mean bond length averages each kind of bond's median. The formation energy is from the elements' crystals and molecules, whose runs had their own cutoff and k-meshes, with no correction. The electrons' responses are plain r²SCAN's. The spectrum is of independent electrons on a finer mesh, with the empty bands raised by HSE06's shift. Tauc's line is fitted where α is 30,000 to 200,000 per cm, and no gap is given where it ends well below the cells' lowest transitions. The index is at 633 nm, from ε∞ in a finite field, with that spectrum's dispersion.", "check_against_measurements": {"summary": "Against measurements on dense films and bulk glasses of oxides and oxynitrides, this method's mean error, and its root-mean-square error in a change, were: density 1% low and 5% (45 cases); Young's modulus 18% low and 21% (29 cases); index 1% high and 3% (34 cases); dielectric constant κ 3% low and 37% (76 cases); Tauc gap 13% low and 23% (31 cases, and 1 with no value). Over amorphous materials of all sorts, they were 1% high and 2% for 50 bond lengths, and 1% high and 13% for 53 coordination numbers. No formation energy or thermal conductivity was compared.", "properties": {"density": {"bar": "met", "least_change_taken_as_resolved": "12%"}, "Young's modulus": {"bar": "missed, with an error in a change of 21% (23% among films), against a bar of 11% and 64% for predicting no change", "least_change_taken_as_resolved": "26%"}, "refractive index": {"bar": "missed, with an error in a change of 4.1% among films, against a bar of 3.5% and 19% for predicting no change", "least_change_taken_as_resolved": "7%"}, "dielectric constant κ": {"bar": "missed, with an error in a change of 37% (45% among films), against a bar of 15% and 90% for predicting no change", "least_change_taken_as_resolved": "57%"}, "Tauc gap": {"bar": "missed, with an error in a change of 23%, against a bar of 9% and 39% for predicting no change", "least_change_taken_as_resolved": "26%"}, "mean bond length": {"bar": "missed, with an error in a change of 2.7% among films, against a bar of 2% and 22% for predicting no change", "least_change_taken_as_resolved": "4%"}, "mean coordination number": {"bar": "missed, with an error in a change of 13% (15% among films), against a bar of 10% and 69% for predicting no change", "least_change_taken_as_resolved": "17%"}}}, "known_limit": "In the comparison with measurements, five of nine films with much La or Zr had a calculated κ of 1.6 to 1.8 times the measured one, though two of LaLuO₃ had a third too little. So a rise in κ that comes from adding either may not be real.", "atoms_in_the_cell": {"Al": 11, "La": 13, "O": 64, "Zr": 14}, "density_g_per_cm3": 5.325, "youngs_modulus_gpa": 127.766, "mean_coordination": 6.184, "mean_bond_length_angstrom": 2.224, "formation_energy_ev_per_atom": -3.608, "bulk_modulus_gpa": 109.409, "shear_modulus_gpa": 48.939, "failures": [], "structure_from_the_learned_potential": {"cubic_cell_side_angstrom": 11.142, "positions_angstrom": {"Al": [[0.729, 0.31, 8.512], [1.102, 11.028, 5.238], [1.662, 7.869, 0.927], [9.623, 0.09, 9.922], [5.507, 3.864, 8.852], [1.153, 10.748, 0.29], [5.306, 6.241, 3.469], [7.458, 10.252, 3.443], [0.373, 8.844, 9.185], [10.609, 6.635, 2.14], [3.639, 5.344, 1.687]], "La": [[10.026, 1.096, 2.475], [8.217, 4.562, 7.387], [2.599, 6.056, 9.555], [0.113, 4.201, 4.838], [3.661, 5.093, 5.993], [9.834, 6.189, 10.243], [3.51, 9.475, 8.033], [3.232, 2.382, 3.237], [5.891, 1.233, 5.491], [3.424, 1.952, 10.623], [4.725, 9.352, 0.756], [6.383, 0.759, 9.087], [8.491, 9.128, 7.545]], "O": [[4.414, 0.307, 7.079], [4.884, 4.973, 10.067], [1.474, 1.268, 0.765], [3.411, 8.923, 5.652], [5.858, 2.194, 11.044], [5.017, 7.719, 9.825], [2.294, 1.127, 4.909], [10.48, 10.229, 8.562], [9.026, 10.056, 2.542], [4.599, 10.786, 10.07], [7.48, 3.043, 5.598], [4.43, 2.556, 8.476], [5.791, 2.566, 3.332], [1.479, 8.201, 7.948], [7.429, 8.614, 4.285], [5.733, 10.507, 4.132], [3.711, 5.229, 3.5], [4.138, 2.836, 5.567], [0.807, 7.722, 10.539], [9.475, 2.962, 4.007], [0.023, 5.372, 1.035], [2.21, 9.525, 1.051], [0.932, 3.077, 2.924], [6.822, 8.055, 0.761], [10.135, 2.968, 6.766], [7.128, 3.151, 9.003], [10.662, 0.59, 4.94], [5.245, 6.696, 5.236], [1.504, 3.857, 10.131], [10.13, 7.739, 8.542], [1.531, 6.565, 5.35], [7.905, 0.448, 6.999], [3.014, 3.787, 1.205], [1.713, 3.533, 6.746], [7.052, 5.546, 3.792], [8.26, 1.085, 10.515], [7.398, 6.505, 9.219], [9.92, 8.251, 5.829], [7.615, 6.877, 6.632], [5.346, 5.819, 1.689], [9.863, 6.012, 3.55], [1.519, 10.324, 9.712], [1.0, 7.445, 2.499], [10.488, 10.604, 0.268], [5.854, 8.887, 7.126], [2.949, 6.68, 0.745], [5.757, 4.893, 7.426], [10.176, 2.684, 0.65], [1.244, 9.64, 4.228], [7.862, 5.027, 0.229], [7.969, 0.732, 4.081], [1.51, 11.029, 6.97], [9.885, 5.643, 6.086], [9.602, 7.616, 1.063], [0.533, 5.488, 8.239], [10.613, 1.434, 9.131], [1.879, 1.72, 8.649], [6.753, 10.541, 1.642], [7.901, 2.593, 1.797], [3.786, 6.715, 7.698], [4.226, 0.909, 1.674], [8.307, 9.819, 9.926], [9.668, 4.012, 9.403], [4.313, 7.971, 3.239]], "Zr": [[9.11, 1.547, 5.733], [8.608, 6.998, 4.86], [5.82, 6.943, 7.924], [6.168, 1.372, 1.647], [2.926, 1.733, 6.85], [0.365, 3.309, 8.468], [2.295, 8.055, 4.135], [0.133, 7.016, 6.881], [6.285, 6.279, 11.007], [7.568, 3.611, 3.585], [5.311, 8.745, 5.076], [8.465, 9.25, 0.779], [0.799, 3.512, 0.931], [8.369, 3.101, 10.84]]}}, "structure_relaxed_by_dft": {"cubic_cell_side_angstrom": 11.115, "positions_angstrom": {"Al": [[0.72, 0.31, 8.505], [1.088, 10.937, 5.233], [1.647, 7.835, 0.95], [9.58, 0.1, 9.903], [5.497, 3.836, 8.822], [1.147, 10.716, 0.318], [5.3, 6.274, 3.464], [7.458, 10.238, 3.444], [0.375, 8.825, 9.18], [10.551, 6.603, 2.13], [3.638, 5.323, 1.696]], "La": [[10.015, 1.093, 2.472], [8.204, 4.566, 7.367], [2.597, 6.057, 9.533], [0.13, 4.207, 4.82], [3.664, 5.048, 5.952], [9.791, 6.19, 10.211], [3.523, 9.446, 8.048], [3.212, 2.253, 3.177], [5.891, 1.266, 5.467], [3.425, 1.955, 10.577], [4.688, 9.39, 0.843], [6.374, 0.719, 9.055], [8.453, 9.104, 7.512]], "O": [[4.429, 0.299, 7.049], [4.858, 4.942, 10.029], [1.484, 1.255, 0.821], [3.387, 8.907, 5.631], [5.831, 2.219, 11.008], [4.938, 7.687, 9.777], [2.308, 1.03, 4.877], [10.457, 10.204, 8.559], [9.024, 10.021, 2.544], [4.575, 10.76, 10.031], [7.478, 3.058, 5.57], [4.417, 2.535, 8.429], [5.784, 2.585, 3.283], [1.489, 8.177, 7.959], [7.417, 8.635, 4.318], [5.717, 10.515, 4.094], [3.671, 5.297, 3.502], [4.107, 2.79, 5.508], [0.792, 7.718, 10.536], [9.462, 2.952, 3.996], [0.011, 5.358, 1.018], [2.184, 9.496, 1.1], [0.952, 3.076, 2.926], [6.781, 8.059, 0.738], [10.127, 2.977, 6.753], [7.119, 3.124, 8.97], [10.652, 0.587, 4.923], [5.224, 6.722, 5.238], [1.543, 3.841, 10.107], [10.106, 7.728, 8.52], [1.527, 6.518, 5.343], [7.887, 0.446, 6.975], [3.037, 3.753, 1.218], [1.73, 3.516, 6.714], [7.024, 5.577, 3.786], [8.222, 1.074, 10.561], [7.358, 6.492, 9.181], [9.906, 8.253, 5.818], [7.587, 6.864, 6.605], [5.34, 5.803, 1.692], [9.795, 5.956, 3.524], [1.521, 10.308, 9.713], [0.973, 7.394, 2.509], [10.456, 10.572, 0.269], [5.84, 8.877, 7.126], [2.94, 6.658, 0.763], [5.742, 4.858, 7.389], [10.173, 2.67, 0.633], [1.187, 9.534, 4.241], [7.825, 5.02, 0.223], [7.961, 0.746, 4.062], [1.495, 10.989, 6.962], [9.86, 5.66, 6.063], [9.55, 7.598, 1.068], [0.537, 5.476, 8.222], [10.569, 1.44, 9.114], [1.869, 1.705, 8.623], [6.772, 10.522, 1.647], [7.911, 2.612, 1.785], [3.754, 6.668, 7.645], [4.263, 0.797, 1.641], [8.261, 9.823, 9.87], [9.647, 4.015, 9.372], [4.35, 7.995, 3.214]], "Zr": [[9.106, 1.554, 5.719], [8.587, 6.989, 4.842], [5.782, 6.911, 7.874], [6.198, 1.382, 1.624], [2.908, 1.695, 6.81], [0.375, 3.317, 8.436], [2.304, 7.99, 4.125], [0.145, 7.018, 6.867], [6.239, 6.282, 10.975], [7.565, 3.644, 3.55], [5.291, 8.774, 5.068], [8.433, 9.252, 0.774], [0.813, 3.511, 0.93], [8.356, 3.108, 10.801]]}}, "run_times": ["melt and quench on the learned potential PET-MAD-S 1.6 (with VASP's single points, to correct its pressure), 6 runs (102 atoms): 6,292 to 11,550 s each on 4 vCPUs (AMD EPYC).", "r²SCAN+rVV10 relaxation in VASP, 6 runs (102 atoms): 266 to 843 s each on 16 vCPUs (AMD EPYC, Intel Xeon).", "r²SCAN response to a field in VASP, 4 runs (102 atoms): 1,581 to 3,313 s each on 16 vCPUs (AMD EPYC, Intel Xeon).", "r²SCAN+rVV10 force constants in VASP, 4 runs (102 atoms): 683 to 1,119 s each on 16 vCPUs (AMD EPYC, Intel Xeon).", "r²SCAN+rVV10 elastic constants in VASP, 6 runs (102 atoms): 831 to 1,557 s each on 16 vCPUs (AMD EPYC, Intel Xeon).", "HSE06 levels in VASP, 4 runs (102 atoms): 249 to 559 s each on 16 vCPUs (AMD EPYC, Intel Xeon).", "r²SCAN optical spectrum in VASP, 4 runs (102 atoms): 786 to 1,486 s each on 16 vCPUs (AMD EPYC, Intel Xeon)."]}